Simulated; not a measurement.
{"formula": "NaCdSbS3", "space_group": "C2/c", "property": "Bader charges", "method": {"name": "r²SCAN, with Bader's analysis of the density", "program": "our DFT code", "known_error": "In our tests on over 100 crystals, our DFT code's and VASP's mean charges of an element differed by 0.01 e in the median, and by about 0.3 e at most, in perchlorates, where our DFT code's match a calculation with all the electrons."}, "notes": ["Sites are numbered by element in the order of the structure's list, and are given only where an element's atoms differ by 0.05 e or more.", "A Bader charge is not an oxidation state: in a salt it's usually smaller, and in an alloy it also counts how the atoms share the space.", "Our own script averages the atoms' charges, and gives any maximum of the density on a bond between two like atoms of a non-metal or metalloid to those atoms.", "The values leave out spin–orbit coupling.", "The remaining notes are on the crystal's structure and ground state.", "The gap in r²SCAN is typically 20 to 30% too narrow, by our tests."], "structure": {"cell": {"a": 8.21, "b": 8.263, "c": 17.132, "beta": 103.1}, "sites": [["Na", "8f", 0.1621, 0.1498, 0.0792], ["Cd", "4e", 0, 0.3789, 0.25], ["Cd", "4e", 0, 0.8721, 0.25], ["Sb", "8f", 0.1791, 0.3761, 0.5949], ["S", "8f", 0.0492, 0.4354, 0.4009], ["S", "8f", 0.0974, 0.0743, 0.9032], ["S", "8f", 0.2493, 0.3317, 0.742]], "relaxed_in": "r²SCAN", "starting_structure": "a calculated one from the Materials Project"}, "values": {"mean_charges_e": {"Na": 0.87, "Cd": 0.99, "Sb": 1.23, "S": -1.03}, "charges_of_unlike_sites_e": {"S1": -1.02, "S2": -1.07, "S3": -1.0}, "mean_basin_volumes_Å3": {"Na": 9.9, "Cd": 18.0, "Sb": 23.8, "S": 30.0}}, "ground_state": {"method": "r²SCAN", "program": "our DFT code", "energy_above_hull_meV_per_atom": 10, "magnetic_order": "none"}, "run_times": {"this_property": ["Our DFT code, r²SCAN single point with Bader charges (24 atoms, 75 k-points): 19 s on 16 vCPUs (AMD EPYC)."]}}